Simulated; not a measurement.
{"formula": "RbUO3Cl", "space_group": "P2_1/m", "property": "Bader charges", "method": {"name": "r²SCAN, with Bader's analysis of the density", "program": "our DFT code", "known_error": "In our tests on over 100 crystals, our DFT code's and VASP's mean charges of an element differed by 0.01 e in the median, and by about 0.3 e at most, in perchlorates, where our DFT code's match a calculation with all the electrons."}, "notes": ["Sites are numbered by element in the order of the structure's list, and are given only where an element's atoms differ by 0.05 e or more.", "A Bader charge is not an oxidation state: in a salt it's usually smaller, and in an alloy it also counts how the atoms share the space.", "Our own script averages the atoms' charges, and gives any maximum of the density on a bond between two like atoms of a non-metal or metalloid to those atoms.", "The values leave out spin–orbit coupling.", "The remaining notes are on the crystal's structure and ground state.", "Where empty 5f levels set the gap, that in r²SCAN can be far narrower than a hybrid functional's, and we haven't tested it against measurement.", "With spin–orbit coupling a gap in r²SCAN is usually too narrow, so it needn't be nearer the real one than the gap without."], "values": {"mean_charges_e": {"Rb": 0.9, "U": 2.98, "O": -1.05, "Cl": -0.73}, "charges_of_unlike_sites_e": {"O1": -1.01, "O2": -1.15, "O3": -0.98}, "mean_basin_volumes_Å3": {"Rb": 27.1, "U": 15.2, "O": 16.6, "Cl": 32.8}}, "structure": {"cell": {"a": 7.4, "b": 4.121, "c": 8.642, "beta": 104.7}, "sites": [["Rb", "2e", 0.1429, 0.25, 0.249], ["U", "2e", 0.3813, 0.25, 0.8252], ["O", "2e", 0.1594, 0.25, 0.8821], ["O", "2e", 0.5517, 0.25, 0.0845], ["O", "2e", 0.5918, 0.25, 0.7542], ["Cl", "2e", 0.78, 0.25, 0.4196]], "relaxed_in": "r²SCAN", "starting_structure": "a measured one from the Crystallography Open Database"}, "ground_state": {"method": "r²SCAN", "program": "our DFT code", "energy_above_hull_meV_per_atom": 0, "magnetic_order": "none"}, "notes_on_the_results": {"notes": ["The basins leave out 2% of the cell, where the density is under 0.001 electrons per bohr³."]}, "run_times": {"this_property": ["Our DFT code, r²SCAN single point with Bader charges (12 atoms, 150 k-points): 36 s on 4 vCPUs (AMD EPYC)."]}}